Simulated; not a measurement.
{"step": "SiH2I2* → SiHI2* + H*", "covered_by": "Cl*, 14 in the cell, or 10.3 a nm²", "face": "C54-TiSi₂(111)", "about": "Part of a network of reactions for the thermal atomic layer deposition of TiSi2 on itself. The slab was cut from the crystal at rev-vdW-DF2's lattice (a = 4.805, b = 8.267, c = 8.541 Å), and is 6.9 Å thick, with its lowest 42% of atoms held and Si outermost. In rev-vdW-DF2 it had the lowest surface energy of 26 endings of 9 low-index faces that aren't polar, each in its smallest cell, at chemical potentials midway between those of the film's equilibria with its two neighbouring solids. In rev-vdW-DF2's tests of this slab with Cl, CO and an adatom, a finer k-mesh than the energies' moved an energy of adsorption by up to 0.01 eV (1.1%), a wider cell (where the site was the same) by 0.006 eV (0.5%), and more held layers by 0.04 eV (3.5%), where the percentages are of those energies' mean size. The film is taken to be this form of the crystal, though it may grow in another, or be amorphous.", "method": "Plane-wave PAW DFT in our DFT code. rev-vdW-DF2 made the structures and vibrations, from starts that learned potentials proposed, and r²SCAN+rVV10, optB88-vdW and RPBE are single points on those structures. optB88-vdW is close kin to rev-vdW-DF2, so their agreement shows little. RPBE has no dispersion, so it binds large fragments too weakly, to the slab and to each other. A star marks what is adsorbed. Energies are electronic, with no zero-point energy unless they say so. PET-MAD ran with D3 dispersion. The slab is Ti24Si48, with its lowest 30 atoms held, in a cell of 1.36 nm² by 25 Å, with a dipole correction. Its k-mesh is 2×2 shifted for structures and 3×3 for energies, which are extrapolated from a Gaussian smearing of 0.2 eV. Each energy had a search for lower electronic states. rev-vdW-DF2's also tested for a magnet, and the other methods have spin only where it found one. In a bond or a structure the slab's atoms are marked (s) and the layer's (l), and z is from the slab's highest atom under the layer alone. Atoms count as bonded within 1.22 times the sum of their covalent radii plus 0.1 Å, and hollows of different stacking aren't told apart. Wavenumbers are with the slab held still, so by the reduced mass the stretch of a bond to one of its atoms is too low, by up to about half where that atom is much the lighter. The layer is held still too, so the stretch of a heavy atom's bond to one of its light atoms can be several times too low. The layer's copies are spectators, and whatever the equation names is added to them. Every structure has that same count, which stay whole on the slab but are arranged anew, and its energy is taken against the layer alone, as its own search arranged it, which needn't be the lowest way. What is added can squeeze the spectators into the rest of a small cell, which can cost more than on a wide face at this coverage. Only a metal atom that is added, bare or in a complex, may bond to spectators, and not if one of its ligands is their like. Any other bond to one counts as another species, and so as another step. Whether such a layer would form, or last at a process's temperature, isn't tested here. Each reactant and product is at its lowest found, in a cell of its own with the whole layer. But SiH2I2* was sought by landing the free molecule, so a lower form may lie behind a barrier. A path may pass through such a form, and the values still count from the given one.", "the_layer_alone_in_rev-vdW-DF2": {"copies_by_their_bonds": {"Cl to 1 Si and 1 Ti": 6, "Cl to 1 Si": 6, "Cl to 1 Si and 2 Ti": 2}, "it_rebuilds_the_face": "It moves atoms of the slab by up to about 1.6 Å."}, "search": "The learned potential PET-MAD began 18 scans and 40 guesses with the bonds half made, tried tops in 80 further arrangements of the spectators, and refined the lowest. DFT tried 2 of its lowest paths, and a lower one may exist. Moves between sites, of the spectators too, are taken to be faster than the step.", "known_errors": ["Against 15 barriers of small molecules on Ru, Rh, Ir and NiAl, derived from measurements (three are those of functionals that match molecular beams, one of them RPBE), the mean absolute error was 0.41 eV (46% of the mean size) in rev-vdW-DF2, 0.50 (55%) in r²SCAN+rVV10, 0.35 (39%) in optB88-vdW and 0.16 (18%) in RPBE. On average rev-vdW-DF2 put the 7 from the gas 0.56 eV (77%) too low, the 5 splittings on the surface 0.29 eV (31%) too low and the 3 recombinations 0.28 eV (22%) too high. In rev-vdW-DF2, 29 differences between them of over 0.2 eV (0.87 on average) were 58% off, and 86% had the right sign. So rev-vdW-DF2 missed our pass mark (0.2 eV and 25%, with differences under 50% off and 85% right in sign). RPBE met it. Trends between faces are barely tested. No measured case had a halogen, a precursor or a large ligand, or was on Mo or a silicide.", "That check is of clean faces. Among spectators only two values were checked, water's binding among O on Ru and CO's barrier to burning among O on Rh (with 0.44 of a layer, against the measured 0.5), and the mean absolute error was 0.18 eV (20% of the mean size) in rev-vdW-DF2, 0.33 (37%) in r²SCAN+rVV10, 0.18 (21%) in optB88-vdW and 0.27 (30%) in RPBE. These are too few for a pass.", "A lower arrangement may exist. A fragment that is no step's reactant has seldom had such a start.", "Of 161 random states and tops on covered faces, a search twice as long from another seed found one lower by over 0.1 eV for 29 (18%), by 1.12 eV at most, and only a higher one for 25. It found one for 1 of the 2 that had none.", "In 14 random cases with no spin in the narrower cells, VASP's r²SCAN+rVV10 gave the saddles' heights over their two ends within 0.008 eV of this program's on average (1.0% of their mean size), and 0.04 eV at worst."], "outcome": "The top is a saddle that was converged on DFT's forces, with a negative curvature along its mode. DFT relaxations from its two sides gave the structures before and after it. Those could stop at 0.05 eV/Å, so either may be a shelf and no true minimum.", "top_above_the_reactants_eV": {"covered": {"rev-vdW-DF2": 1.55, "r²SCAN+rVV10": 1.64, "optB88-vdW": 1.7, "RPBE": 2.08, "range": "0.53 eV, 30% of their mean size (0.15 eV without RPBE)"}}, "top_above_the_free_molecule_eV": {"covered": {"r²SCAN+rVV10": 1.12, "optB88-vdW": 1.02, "RPBE": 2.39, "signs": "agree"}}, "top_above_the_products_eV": {"covered": {"rev-vdW-DF2": 1.51, "r²SCAN+rVV10": 1.52, "optB88-vdW": 1.59, "RPBE": 1.59, "range": "0.08 eV, 5% of their mean size (0.08 eV without RPBE)"}}, "reaction_energy_eV": {"covered": {"r²SCAN+rVV10": 0.12, "optB88-vdW": 0.1, "RPBE": 0.49, "signs": "agree"}, "clean": {"rev-vdW-DF2": -0.89, "r²SCAN+rVV10": -0.86, "optB88-vdW": -0.79, "RPBE": -0.71}}, "rates": {"about": "By transition-state theory, at kT/h over the highest in free energy of the top and the two sides, with no tunnelling, diffusion or count of equivalent paths. Where two fragments meet, a constant is per site, and is to be multiplied by both coverages. The adsorbate's atoms vibrate harmonically on a rigid slab, with imaginary modes and those under 50 cm⁻¹ raised to that, which understates the entropy of what is loosely bound. They leave out the layer's own vibrations and the entropy of its arrangements.", "°C": [200, 300, 400], "forward": {"rev-vdW-DF2_zero_point_change_to_the_top_eV": -0.09, "rev-vdW-DF2_prefactor_over_the_top_at_300_°C_per_s": "7.6e+12", "log10_rate_constant_per_s": {"rev-vdW-DF2": [-2.7, 0.1, 2.0], "r²SCAN+rVV10": [-3.7, -0.7, 1.3], "optB88-vdW": [-4.3, -1.2, 0.9], "RPBE": [-8.4, -4.6, -2.0], "range": [5.7, 4.7, 4.0], "range_without_RPBE": [1.6, 1.3, 1.1]}}, "backward": {"rev-vdW-DF2_zero_point_change_to_the_top_eV": -0.06, "rev-vdW-DF2_prefactor_over_the_top_at_300_°C_per_s": "2.8e+13", "log10_rate_constant_per_s": {"rev-vdW-DF2": [-2.0, 0.8, 2.7], "r²SCAN+rVV10": [-2.1, 0.7, 2.6], "optB88-vdW": [-2.9, 0.0, 2.1], "RPBE": [-2.9, 0.0, 2.1], "range": [0.9, 0.8, 0.6], "range_without_RPBE": [0.9, 0.8, 0.6]}}, "from_the_gas": {"about": "Of an ideal gas that is trapped at every collision, and then either leaves or takes this step, on 15 sites a nm². It assumes a free way to where the path begins, which may be a ready hole in the layer, so the real chance may be orders of magnitude lower.", "collisions_per_site_and_s_at_10_Pa": [4800.0, 4400.0, 4000.0], "log10_chance_per_collision_if_the_way_in_is_free": {"rev-vdW-DF2": [-14.9, -12.9, -11.4], "r²SCAN+rVV10": [-15.8, -13.6, -12.1], "optB88-vdW": [-14.7, -12.7, -11.3], "RPBE": [-29.3, -24.8, -21.6], "range": [14.6, 12.1, 10.3], "range_without_RPBE": [1.1, 0.9, 0.8]}}}, "in_rev-vdW-DF2": {"apart": {"SiH2I2*": "it lies clear of the slab", "H*": "H to 2 Si", "SiHI2*": "Si to 1 Si"}, "along_the_path": {"before": {"eV_against_the_top_on_the_structures_mesh": -1.47, "parting_Si2–H3_Å": 1.49, "bonded": "it lies clear of the slab"}, "top": {"eV_against_the_top_on_the_structures_mesh": 0.0, "parting_Si2–H3_Å": 2.35, "bonded": "H to 1 Si"}, "after": {"eV_against_the_top_on_the_structures_mesh": -0.43, "parting_Si2–H3_Å": 3.63, "bonded": "H to 1 Si and 1 Ti"}}, "at_the_top": {"bonds_to_the_slab_Å": {"H3–Si(s)": [1.62]}, "own_bonds_Å": {"I1–Si2": 2.49, "Si2–H4": 1.5, "Si2–I5": 2.5}, "bader_charge_e": -0.5, "bader_charges_e": {"I1": -0.41, "Si2": 1.43, "H3": -0.51, "H4": -0.59, "I5": -0.41}, "work_function_eV": {"the_layer_alone": 5.29, "with_it": 5.53}, "wavenumbers_cm-1": "654i 13 27 37 46 49 85 127 286 343 615 687 905 1458 2096", "to_the_nearest_spectators_Å": ["H3–Cl(l) 2.41", "Si2–Cl(l) 3.24", "Si2–Cl(l) 3.29"], "structure_Å": "I1 0.00 0.00 4.22; Si2 0.66 1.87 2.71; H3 1.01 1.32 0.45; H4 2.02 2.26 3.21; I5 -0.67 3.89 3.36; Si(s) 2.52 1.21 -0.13; Cl(l) -0.27 -0.72 0.63; Cl(l) 3.23 0.24 1.59; Cl(l) 2.76 3.28 0.60"}}, "notes": ["On the clean face's lowest proposed path DFT found no saddle, as it only falls towards the products, so there is no top to compare.", "SiH2I2* is bound differently on the clean face (I to 1 Ti), so the two faces' values are of unlike states.", "In RPBE the reactant lies above the free molecule at this structure, so barriers and rates from that state mean little there."], "doubts": ["Some of these results are doubtful; see the notes after them."], "notes_on_the_results": {"doubts": ["SiH2I2*, with the layer, moves an atom of the slab by about 2.08 Å, so it doesn't simply lie on the face as that was cut.", "SiH2I2* on the clean face has a pose 0.46 eV lower in rev-vdW-DF2 that counts as broken, though its Si–H distance is only 2.06 Å, so its energy depends on where a bond is taken to end.", "In rev-vdW-DF2 2 of 5 starts of SiH2I2* on the clean face didn't stay as they were. The lowest of those became SiHI2* + H*, 0.46 eV below the given state, which may be short-lived.", "On PET-MAD 17 of 112 starts of SiH2I2* on the clean face broke up, so it may split as it lands. Its state is only the lowest that stayed whole.", "H*, with the layer, moves an atom of the slab by about 2.08 Å, so it doesn't simply lie on the face as that was cut.", "In rev-vdW-DF2 1 of 4 starts of H* didn't stay as they were. The lowest of those moved an atom of the surface by 2.3 Å, 0.01 eV below the given state, which may be short-lived.", "SiHI2*, with the layer, moves an atom of the slab by about 1.88 Å, so it doesn't simply lie on the face as that was cut.", "The top, with the layer, moves an atom of the slab by about 1.91 Å, so it doesn't simply lie on the face as that was cut.", "The top is taken against the reactant's rearranged layer too.", "Past the top one product has yet to bond to the surface. DFT didn't follow the rest of the way, so the barrier may be too low."]}, "run_times": ["a search for a fragment's layers with the learned potential PET-MAD (96 atoms): 2,036 s on 16 vCPUs (AMD EPYC).", "anneals by molecular dynamics, and relaxations with a learned potential, and not DFT (86 atoms): 77 s on one shared H100.", "relaxations with a learned potential, and not DFT (86 atoms): 2 s on one shared H100.", "rev-vdW-DF2 relaxation of a slab in our DFT code, 5 runs (86 atoms): 74 to 149 s each on 16 vCPUs (AMD EPYC, Intel Xeon).", "rev-vdW-DF2 single point on a slab in our DFT code, with a search for lower electronic states, 6 runs (86 to 91 atoms): 26 to 532 s each on 16 vCPUs (AMD EPYC, Intel Xeon).", "a search for a fragment's poses with the learned potential PET-MAD (77 atoms): 744 s on 16 vCPUs (AMD EPYC).", "a search for a step's saddles with the learned potential PET-MAD, 2 runs (77 to 91 atoms): 1,376 to 1,686 s each on 16 vCPUs (AMD EPYC, Intel Xeon).", "a search for a fragment's poses among spectators with the learned potential PET-MAD (91 atoms): 607 s on 16 vCPUs (AMD EPYC).", "rev-vdW-DF2 search for a saddle and its ends in our DFT code, with the learned potential PET-MAD choosing the steps (91 atoms): 6,510 s on 16 vCPUs (Intel Xeon).", "r²SCAN+rVV10 single point on a slab in our DFT code, with a search for lower electronic states, 3 runs (86 to 91 atoms): 192 to 271 s each on 16 vCPUs (AMD EPYC, Intel Xeon).", "optB88-vdW single point on a slab in our DFT code, with a search for lower electronic states, 3 runs (86 to 91 atoms): 57 to 135 s each on 16 vCPUs (Intel Xeon).", "RPBE single point on a slab in our DFT code, with a search for lower electronic states, 3 runs (86 to 91 atoms): 28 to 84 s each on 16 vCPUs (AMD EPYC).", "rev-vdW-DF2 force constants of an adsorbate by finite differences in our DFT code (91 atoms): 438 s on 16 vCPUs (AMD EPYC)."]}